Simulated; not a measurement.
{"formula": "SnGeTe2", "space_group": "R3m", "property": "point defect", "of": {"defect": "Ge vacancy"}, "method": {"name": "r²SCAN+rVV10 supercell at one k-point, searched from several starting structures in PBEsol, corrected for its size, and set against HSE06's band edges", "program": "VASP 6.6.1, with our DFT code for the band edges and the permittivity, and pydefect 0.10.1 for the correction", "known_error": "This sort of defect wasn't checked systematically, but donors' levels deeper than 0.1 eV were 0.4 eV from measured ones on average, and anion vacancies' 0.6 eV; formation energies were 0.5 eV off for Schottky and Frenkel pairs, nearly all in halides, and a like calculation of neutral oxygen vacancies was 0.8 eV off."}, "notes": ["Charges from +2 to −2 were calculated, in a supercell of 48 atoms whose images lie 12.0 Å apart. There, at one mean-value k-point, away from Γ, VASP relaxed 27 defect structures with PBEsol, and then, with r²SCAN+rVV10, the best at each charge that the defect held. A relaxation stops, often at its first step in the second functional, once it is predicted to gain under 4 meV more in the first or 8 meV in the second, and that gain is counted. One that runs out of steps may have up to 50 meV left. The size correction (after Kumagai and Oba) uses a static permittivity of 23 to 30 by axis.", "At a charge of 0 or above, the vacancy's holes can bond the anions around it in many ways. So further starting structures brought those anions together, or moved one towards the empty site. The most promising new structures, if any, were also relaxed in r²SCAN+rVV10, and count where it finds them clearly lower. A still lower one isn't ruled out.", "The remaining notes are on the crystal's structure and ground state.", "With spin–orbit coupling a gap in r²SCAN+rVV10 is usually too narrow, so it needn't be nearer the real one than the gap without."], "caution": "Some of these results are doubtful; see the notes after them.", "values": {"host_band_gap_eV": 0.28, "stable_charges": [0, -1, -2], "transition_levels": [{"charges": "0/-1", "above_valence_band_eV": 0.01, "below_conduction_band_eV": 0.27, "kind": "shallow acceptor"}, {"charges": "-1/-2", "above_valence_band_eV": 0.03, "below_conduction_band_eV": 0.25, "kind": "shallow acceptor"}], "formation_energy_with_fermi_level_at_valence_band_top_eV": {"0": -0.19, "-1": -0.18, "-2": -0.16}, "formation_energy_with_fermi_level_in_mid_gap_eV": -0.44, "growth_for_these_energies": {"favours_the_defect": "most", "chemical_potentials_from_elements_at_0_K_eV": {"Ge": -0.04}, "in_equilibrium_with": ["the phases into which the crystal would decompose, in its place", "solid GeTe from Alexandria", "solid SnTe from the Materials Project", "solid SnGeTe₃ from Alexandria"]}, "opposite_growth": {"chemical_potentials_from_elements_at_0_K_eV": {"Ge": 0.0}, "in_equilibrium_with": ["the phases into which the crystal would decompose, in its place", "elemental Ge"], "adds_to_formation_energy_eV": 0.04}}, "structure": {"cell": {"a": 4.184, "c": 24.708}, "sites": [["Sn", "3a", 0, 0, 0], ["Ge", "3a", 0, 0, 0.1752], ["Te", "3a", 0, 0, 0.5974], ["Te", "3a", 0, 0, 0.7841]], "relaxed_in": "r²SCAN+rVV10", "starting_structure": "a calculated one from the Alexandria database"}, "ground_state": {"method": "r²SCAN+rVV10", "program": "our DFT code", "energy_above_hull_meV_per_atom": 63, "magnetic_order": "none"}, "notes_on_the_results": {"notes": ["Its formation energy is below zero at every Fermi level, so either the crystal takes up this defect in bulk, or a competing phase that would limit it isn't listed.", "Aligned by the mean electrostatic potential, HSE06's valence-band top lies 0.06 eV below r²SCAN+rVV10's, and its conduction-band bottom 0.09 eV above r²SCAN+rVV10's, whose gap is 0.13 eV with the supercell's settings. Spin–orbit coupling is left out, and may narrow that gap by up to a few tenths of an eV. Unless it is said below, a deep level stays put while those edges move, so its depth changes by that edge's shift.", "The level (0/−1) is shallow: no deeper state of its hole was found by a search that began in PBEsol, and a hydrogen-like model with a calculated band mass of 0.4 free-electron masses binds it by under 0.01 eV. The level (−1/−2) is shallow: no deeper state of its hole was found by a search that began in PBEsol, and a hydrogen-like model with a calculated band mass of 0.4 free-electron masses binds it by roughly 0.029 eV.", "At a charge of −2, its 6 nearest Te (at first 2.81 to 3.26 Å away) move by up to 0.5 Å outwards and 0.1 Å inwards.", "These energies put the crystal 63 meV per atom above its competing phases of other formulas, so it is taken as level with them, which narrows the chemical potentials' range or fixes them.", "With the Fermi level at the valence-band top, the formation energy is 1.78 eV at a charge of +2 and 1.71 eV at +1. By these runs those charges are never stable, and in a larger cell the defect may not keep them.", "No growth is in equilibrium with so unstable a crystal. Its own atoms' chemical potentials are on average 0.06 eV higher than those that are used, and one element's may be many times that, which would shift the formation energies, but not the levels.", "The remaining notes are on the crystal's structure and ground state.", "Another structure of this formula, one from Alexandria in space group R-3m, lies 27 meV per atom below the crystal.", "In r²SCAN+rVV10, a gap as narrow as this crystal's is often half the real one, or less."]}, "run_times": {"this_property": ["Our DFT code, r²SCAN single point, 2 runs (4 atoms): 3 s (100 k-points) and 6 s (392 k-points) on 4 vCPUs (AMD EPYC).", "Our DFT code, r²SCAN single point with band energies, 6 runs (4 atoms): from 4 s (242 k-points, bands at 9 k-points) to 9 s (242 k-points, bands at 151 k-points) on 4 vCPUs (AMD EPYC), summing to 40 s.", "Our DFT code, HSE06 single point with band energies (4 atoms, 196 k-points, bands at 7 k-points): 1.7 min on 16 vCPUs (AMD EPYC).", "Our DFT code, r²SCAN DFPT Γ-point phonons, permittivity and Born charges with their ground state (4 atoms, 242 k-points, 1,024-point k-mesh for the density and further k-points of its own for the field's response): 35 s on 16 vCPUs (AMD EPYC).", "pydefect, finite-size charge corrections, 18 runs: 2 to 3 s each on 4 vCPUs, summing to 42 s.", "Its runs, timed or not, include those on the perfect crystal, and any on an element, but not those behind its hull of competing phases."]}}